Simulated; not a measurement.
{"formula": "Zr2SnC", "space_group": "P6_3/mmc", "property": "relaxed structure and ground state", "method": {"name": "r²SCAN", "program": "dft", "spin_orbit_shift_from": {"band gap": "r²SCAN+SOC", "formation energy": "r²SCAN+SOC"}, "in_general": "The crystal is relaxed with density functional theory in a plane-wave PAW code, using r²SCAN, a meta-GGA functional, with spin. DFT starts from a learned potential's guess (PET-MAD or PET-OMat) where that lies near the starting structure, and from the starting structure too where the guess goes far. A few collinear magnetic orders are tried wherever a moment survives, and the relaxation keeps the starting symmetry unless such an order lowers it. All this is at 0 K, for perfectly ordered crystals, without zero-point energy, spin–orbit coupling, a Hubbard U or long-range dispersion forces.", "caveats": ["Grey tin, the reference for Sn, really lies about 0.02 eV per atom below white tin, the metal (Mehl et al., arXiv:2010.07168), and r²SCAN makes that 0.13. So a metal's formation energy can be about 0.1 eV too high for each Sn atom, as our fit to measured intermetallics also finds, with a wide scatter. That changes its energy above competing phases only as far as elemental Sn is one of those competing phases."]}, "notes": ["Grey tin, the reference for Sn, really lies about 0.02 eV per atom below white tin, the metal (Mehl et al., arXiv:2010.07168), and r²SCAN makes that 0.13. So a metal's formation energy can be about 0.1 eV too high for each Sn atom, as our fit to measured intermetallics also finds, with a wide scatter. That changes its energy above competing phases only as far as elemental Sn is one of those competing phases."], "values": {"volume_Å3_per_atom": 18.08, "density_g_per_cm3": 7.19, "formation_energy_eV_per_atom": -0.88, "cohesive_energy_eV_per_atom": 6.44, "band_gap_eV": 0.0, "formation_energy_with_spin_orbit_eV_per_atom": -0.88, "band_gap_with_spin_orbit_eV": 0.0, "magnetic_order": "none"}, "structure": {"cell": {"a": 3.375, "c": 14.659}, "sites": [["Zr", "4f", "1/3", "2/3", 0.5851], ["Sn", "2c", "1/3", "2/3", 0.25], ["C", "2a", 0, 0, 0]], "relaxed_in": "r²SCAN", "starting_structure": "a calculated one from the Materials Project", "before_relaxation": {"space_group": "P6_3/mmc", "cell": {"a": 3.377, "c": 14.655}, "sites": [["Zr", "4f", "1/3", "2/3", 0.5849], ["Sn", "2c", "1/3", "2/3", 0.25], ["C", "2a", 0, 0, 0]]}}, "notes_on_the_results": {"notes": ["Relaxed Zr₂SnC: space group P6_3/mmc, 8 atoms in the primitive cell, 18.08 Å³ per atom, 7.19 g/cm³", "Neighbours: Zr has 3 C at 2.31 Å, 3 Sn at 3.10 Å and 9 Zr (3 at 3.17 and 6 at 3.38 Å). Sn has 6 Zr at 3.10 Å and 6 Sn at 3.38 Å [anticuboctahedron]. C has 6 Zr at 2.31 Å [CZr₆ octahedron, angles 86 to 94°].", "Formation energy: −0.880 eV per atom, from ω-Zr (space group P6/mmm, lower in r²SCAN than its usual form), grey Sn (space group Fd-3m) and graphite (space group P6_3/mmc).", "Magnetism: no moments. No lower state came from starting with parallel spins.", "Band gap (r²SCAN): none, so it is a metal. The density of states at the Fermi level, averaged over about 0.1 eV, is 0.39 per eV per atom.", "In r²SCAN it is a metal with spin–orbit coupling and without it. The coupling hardly changes the density of states at the Fermi level.", "In r²SCAN the coupling hardly changes the formation energy."]}, "run_times": {"this_calculation": ["r²SCAN single point, 5 runs (8 atoms): from 7 s (363 k-points, light settings) to 19 s (900 k-points) on 4 vCPUs (Intel Xeon), summing to 61 s.", "r²SCAN relaxation, 2 runs (8 atoms): 14 s (363 k-points, 5 steps) and 41 s (900 k-points, 4 steps) on 4 vCPUs (Intel Xeon).", "r²SCAN single point with band energies (8 atoms, 432 k-points, bands at 144 k-points): 9 s on 4 vCPUs (AMD EPYC 9R05).", "r²SCAN single point with density of states (8 atoms, 162 k-points, 1,296-point k-mesh for the density of states): 8 s on 4 vCPUs (AMD EPYC 9R45).", "r²SCAN+SOC single point with density of states (8 atoms, 162 k-points, 1,296-point k-mesh for the density of states): 19 s on 4 vCPUs (AMD EPYC 9R05).", "Together these used 10 vCPU-minutes."]}}